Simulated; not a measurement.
{"formula": "Ba2SiP4", "space_group": "Pnma", "property": "electric field gradients and quadrupole couplings", "method": {"name": "r²SCAN+rVV10", "program": "dft", "known_error": "In our tests on 74 crystals, 83 quadrupole couplings of various elements lay typically 10% from the measured ones, and within 25% four times in five, though small ones can be far off."}, "notes": ["The gradients are for atoms at rest. Vzz is the tensor's principal value of largest size. A coupling is the size of eQVzz/h, for the isotope's tabulated quadrupole moment Q (Stone, IAEA, INDC(NDS)-0833, 2021). A site's number counts its element's sites in the structure's order.", "The remaining notes are on the crystal's structure and ground state.", "The gap in r²SCAN+rVV10 is typically 20 to 30% too narrow, by our tests."], "caution": "Some of these results are doubtful; see the notes after them.", "structure": {"cell": {"a": 12.391, "b": 14.637, "c": 8.006}, "sites": [["Ba", "4c", 0.0627, 0.25, 0.2306], ["Ba", "4c", 0.2363, 0.25, 0.7252], ["Ba", "8d", 0.1513, 0.513, 0.8829], ["Si", "8d", 0.04, 0.616, 0.3861], ["P", "8d", 0.0204, 0.6738, 0.1282], ["P", "8d", 0.1, 0.0168, 0.2836], ["P", "8d", 0.1263, 0.1002, 0.5072], ["P", "8d", 0.1621, 0.6727, 0.5711]], "relaxed_in": "r²SCAN+rVV10", "starting_structure": "a calculated one from the Open Quantum Materials Database"}, "values": {"sites": {"Ba1": {"Vzz_1e21_V_per_m2": 7.78, "asymmetry": 0.4, "Vzz_axis": "at 86° to its shortest bond (to P)", "isotope": "137Ba", "quadrupole_coupling_size_MHz": 44.4, "highest_NQR_line_MHz": 22.8}, "Ba2": {"Vzz_1e21_V_per_m2": -6.08, "asymmetry": 0.51, "Vzz_axis": "at 45° to its shortest bond (to P)", "isotope": "137Ba", "quadrupole_coupling_size_MHz": 34.7, "highest_NQR_line_MHz": 18.1}, "Ba3": {"Vzz_1e21_V_per_m2": 6.19, "asymmetry": 0.27, "Vzz_axis": "at 88° to its shortest bond (to P)", "isotope": "137Ba", "quadrupole_coupling_size_MHz": 35.3, "highest_NQR_line_MHz": 17.9}, "Si": {"Vzz_1e21_V_per_m2": 1.09, "asymmetry": 0.78}, "P1": {"Vzz_1e21_V_per_m2": 9.23, "asymmetry": 0.8}, "P2": {"Vzz_1e21_V_per_m2": 8.87, "asymmetry": 0.99}, "P3": {"Vzz_1e21_V_per_m2": 8.68, "asymmetry": 0.83}, "P4": {"Vzz_1e21_V_per_m2": -9.9, "asymmetry": 0.94}}}, "ground_state": {"method": "r²SCAN+rVV10", "program": "dft", "energy_above_hull_meV_per_atom": 11, "magnetic_order": "none"}, "notes_on_the_results": {"notes": ["Where the asymmetry is near 1, Vzz's sign and axis say little.", "The remaining notes are on the crystal's structure and ground state.", "The crystal lies 11 meV per atom above another structure of this formula, one from our own calculations in space group I-42d."]}, "run_times": {"this_property": ["r²SCAN+rVV10 single point with electric field gradients (56 atoms, 45 k-points): 35 s on 16 vCPUs (AMD EPYC)."]}}